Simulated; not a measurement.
{"formula": "Na2PaSnTe4", "space_group": "P2/m", "property": "magnetic ground state among collinear orders", "method": {"name": "r²SCAN+rVV10", "program": "dft", "known_error": "On compounds of Ce, Yb and the actinides in our tests, it told rightly whether a magnet has a net moment or is an antiferromagnet in 29 of 41, and gave moments to 30 of 43 that have no magnetic order. Its competing phases and elements may have used any of our builds. Put on one zero, their energies agreed within 0.13 meV per atom in nine of ten, but about one magnetic run in fifty ended in another state."}, "notes": ["The moments are spins alone, and a site's is that within a sphere whose radius is about 0.4 of its atom's shortest bond.", "The values with spin–orbit coupling rest on a further run, with no atom moved and the spins started along c. All the others leave it out.", "Few compounds of Pa have been made, so a missing competing phase is likelier than usual.", "A partly filled 5f shell has several states in r²SCAN, and a calculation can end in one that is up to 0.1 eV per atom above the lowest, with another gap and another ranking of the magnetic orders. In our tests, r²SCAN's volumes for metals with moments on uranium, plutonium or americium ran from 6% too small to 15% too large."], "caution": "Some of these results are doubtful; see the notes after them.", "values": {"magnetic_order": "ferromagnetic", "kind_of_order_is_decided_in_this_method": false, "net_moment_μB_per_formula_unit": 1.0, "magnetisation_T": 0.045, "site_moments_μB": {"Pa": 0.96}, "with_spin_orbit": {"sizes_of_spin_moments_μB": {"Pa": 0.87}, "net_spin_moment_μB_per_formula_unit": 0.95}, "without_it_on_the_same_k_points": {"sizes_of_spin_moments_μB": {"Pa": 0.97}, "net_spin_moment_μB_per_formula_unit": 1.0}, "list_of_orders": [{"order": "spins opposed in none of the Pa–Pa pairs at 4.44 Å, all at 7.72 Å and none at 7.91 Å", "energy_meV_per_magnetic_atom": -2.0}, {"order": "spins opposed in none of the Pa–Pa pairs at 4.44 Å, none at 7.72 Å and all at 7.91 Å", "energy_meV_per_magnetic_atom": -0.7}, {"order": "spins opposed in none of the Pa–Pa pairs at 4.44 Å, all at 7.72 Å and all at 7.91 Å", "energy_meV_per_magnetic_atom": -0.4}, {"order": "parallel spins", "energy_meV_per_magnetic_atom": 0}, {"order": "spins opposed in all of the Pa–Pa pairs at 4.44 Å, none at 7.72 Å and all at 7.91 Å", "energy_meV_per_magnetic_atom": 17.6}]}, "structure": {"cell": {"a": 7.722, "b": 4.443, "c": 7.911, "beta": 108.65}, "sites": [["Na", "1a", 0, 0, 0], ["Na", "1f", 0, 0.5, 0.5], ["Pa", "1e", 0.5, 0.5, 0], ["Sn", "1g", 0.5, 0, 0.5], ["Te", "2m", 0.2623, 0, 0.7574], ["Te", "2n", 0.2639, 0.5, 0.2444]], "relaxed_in": "r²SCAN+rVV10", "starting_structure": "a calculated one from the Alexandria database"}, "ground_state": {"method": "r²SCAN+rVV10", "program": "dft", "energy_above_hull_meV_per_atom": 27}, "notes_on_the_results": {"notes": ["By their coarse meshes of k-points, the list's energies can be several meV off.", "The moments on protactinium are the spins alone, without the orbital moment, which opposes the spin and is usually as large or larger. The real moments on protactinium, and their order, may be quite different, and in many such metals they vanish.", "The magnetic order is undecided, since the lowest states are too close to rank with confidence. One of them has opposed spins and no net moment, and the values are for another.", "No state is clearly lower than this one, of those found from ten collinear starts. The list's distances and energies, per Pa, are from rougher runs with fewer k-points, on the structure relaxed from parallel spins. With the full k-points, and relaxed only where that promised a gain, the best other state lies 0.2 meV per Pa lower. That is so slight that parallel spins are shown by convention. The list leaves out further states, from +12.2 up.", "In r²SCAN+rVV10, a gap as narrow as this crystal's is often half the real one, or less."]}}